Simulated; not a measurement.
{"molecule": "ReI5", "what": "How rhenium pentaiodide ionises, takes up an electron and breaks into ions, in the gas", "formula": "I5Re", "about": "Each species is calculated as one molecule in vacuum, in its lowest form found. Molecules are chosen to fill series, and some have never been made.", "series": ["The ions of MI5, in the gas", "The ions of ReX5, in the gas", "The ions of ReIₙ, in the gas", "Ions by the loss of I from MI5, in the gas", "Ions by the loss of X from ReX5, in the gas", "Ions by the loss of I from ReIₙ, in the gas"], "method": {"program": "PySCF 2.15.1, with density fitting. Our own code converges most of its orbitals, by direct minimisation, moves the atoms, and does some of its sums in a faster order.", "structures": "Relaxed in ωB97X-D3(BJ) and def2-TZVP (def2-SVP on C and H past 12 atoms), with core potentials beyond Kr, and with diffuse s and p functions for an anion. Differences of its forces gave the harmonic vibrations. Hirshfeld's charges and spins rest on spherical, spin-restricted Hartree–Fock atoms in their ground configurations, with fractional fillings.", "search": "A neutral's shapes, conformers and spins were searched with the learned potential OrbMol-v2, and then with DFT. Each ion was relaxed in its likely spins, first in def2-SVP, from the neutral's structure, from forms that the potential proposed and, with up to 8 atoms, from stretched and bent ones. It's the lowest form that any start reached, even if its bonds changed. Other isomers weren't searched for, and may lie lower.", "energies": "Differences of single points on those structures, with all electrons and scalar relativity (X2C), in x2c-TZVPPall with diffuse s, p and d functions (on H, x2c-TZVPall with a diffuse s). Each electronic state is the lowest found in ωB97X-D3(BJ), and the other methods start from it. Open shells are unrestricted, and so is a singlet where that was found to lower it. The main method is ωB97M-V, whose VV10 term is added after convergence, and B2GP-PLYP is a double hybrid. Each species has the spin that is lowest in ωB97M-V, unless all three other functionals put another lower. PBE0, and r²SCAN more so, tend to spread a hole or an extra electron too widely, which makes such ions too stable. An anion counts only if it holds its electron, in ωB97M-V and at its own structure, since the energy of one that doesn't depends on the basis.", "CCSD(T)": "On BHandHLYP's determinant of the same state, in x2c-QZVPPall with diffuse s to f functions (on H, x2c-TZVPPall with diffuse s and p). The empty orbitals are cut to the natural ones with fillings over about 10⁻⁴, and MP2 adds the rest. The valence is correlated, with the outer core of groups 1 to 12 and the filled d shell of groups 13 and 14. It isn't extrapolated to a complete basis.", "shared_terms": "Every method's value includes the same spin–orbit shift, from two-component X2C with Boettger's screening, in a split-valence basis, with 30% exact and 70% non-collinear Slater exchange, whose spin part is scaled where a transition metal's spin would otherwise change. In tests that scaling itself lowered a state by up to 0.14 eV (2% of an ionisation energy), and which states had it isn't recorded. The shift can also miss much of a degenerate level's lowering, which matters most in small radicals of heavy metals. Adiabatic values and thresholds are for 0 K, with the same unscaled zero-point energies. Vertical ones have none. An affinity is positive where the anion lies below the neutral.", "neutrals_whose_search_was_refined_in_PBE0-D3(BJ)_in_dft": ["ReI5", "ReI4"]}, "checks_against_measurements": ["On 24 measured vertical ionisation energies of transition metals' compounds (d⁰ and d¹⁰ halides and oxides, metallocenes and two carbonyls), ωB97M-V is off by a mean of 0.22 eV (2.3%), which passes the limit of 5% that was set beforehand, as do its trends. It had no case like this one, so this counts as unchecked.", "On 23 measured adiabatic ionisation energies of transition metals' compounds (small oxides, carbonyls, Cp compounds and three monofluorides), ωB97M-V is off by a mean of 0.22 eV (2.9%), which passes the limit of 5% that was set beforehand, as do its trends. It had no case like this one, so this counts as unchecked.", "On 36 measured adiabatic electron affinities of transition metals' compounds (mostly oxides and carbonyls, with only two halides), ωB97M-V is off by a mean of 0.20 eV (9.8%), which passes the limit of 12% that was set beforehand, as do its trends. It had no case like this one, so this counts as unchecked.", "On 14 measured vertical detachment energies (two thirds of them of metal halides' closed-shell anions), ωB97M-V is off by a mean of 0.13 eV (2.7%), but that is too few to judge. It gave no value for 1 more. Its mean signed error is -2.0%, and its largest is 0.22 eV. Its differences between related molecules are 17% off, and 5 of the 5 that are clearly not zero have the right sign. The other methods' mean errors are PBE0-D3(BJ) 11.1% on 14, r²SCAN-D4 15.0% on 14, B2GP-PLYP-D3(BJ) 5.4% on 14, CCSD(T) 1.2% on 14.", "On 16 measured thresholds of dissociative ionisation (of halomethanes, three hydrides and three carbonyls), ωB97M-V is off by a mean of 0.25 eV (2.1%), which passes the limit of 3% that was set beforehand, as do its trends. It had no case like this one, so this counts as unchecked.", "Vertical affinities and the other thresholds have no check of their own."], "check_of_the_search": "120 of these molecules, of up to 25 atoms, were drawn at random and calculated again from other starts, with twice the search. Of 63 main-group ones, 59 kept their ionisation energies and adiabatic affinity within 0.05 eV (about 0.5% of an ionisation energy), and in 1 a value changed by over 0.2 eV or only one search found the ion. Of 57 with a transition metal, 54 kept their ionisation energies and adiabatic affinity within 0.05 eV (about 0.5% of an ionisation energy), and in none a value changed by over 0.2 eV or only one search found the ion.", "check_in_a_second_code": "Psi4 1.11 repeated ωB97M-V's single points for 56 small molecules drawn at random, from its own first guess and with no search for the electronic state. Of 99 adiabatic ionisation energies and affinities, 88 agree within 0.02 eV (about 0.2% of an ionisation energy, or 1% of an affinity), and 9 differ by over 0.1 eV. In 8 of those Psi4's total energies are the higher, as they would be if it stopped in a higher state. The median difference is 0.3 meV. ", "doubts": ["ωB97X-D3(BJ)'s bonds from iodine to heavy atoms are often 1 to 2% shorter than PBE0-D3(BJ)'s, and probably too short and stiff. We estimate that this lowers every method's vertical affinity and detachment energy by about 0.05 eV for each iodine, and by up to 0.3 eV (10 to 17%) in SnI4.", "Some of these results are doubtful; see the notes after them."], "ionisation": {"vertical_ionisation_energy": {"eV": {"ωB97M-V": 8.4, "PBE0-D3(BJ)": 8.04, "r²SCAN-D4": 7.82, "B2GP-PLYP-D3(BJ)": 8.23, "CCSD(T)": 8.11}, "agreement": "They agree on its sign, and span 0.58 eV (7% of ωB97M-V's).", "of_which_eV": {"spin–orbit": -0.32}}, "adiabatic_ionisation_energy": {"the_ion_is": "rearranged", "eV": {"ωB97M-V": 8.31, "PBE0-D3(BJ)": 8.13, "r²SCAN-D4": 8.09, "B2GP-PLYP-D3(BJ)": 8.12, "CCSD(T)": 8.24}, "agreement": "They agree on its sign, and span 0.22 eV (3% of ωB97M-V's).", "of_which_eV": {"zero-point": 0.0, "spin–orbit": -0.03}}, "the_ion's_relaxation_from_the_neutral's_structure_in_ωB97M-V_eV": -0.38, "the_orbital_that_is_emptied_in_ωB97M-V": {"percent_on": {"I 5p": 86, "Re 5d": 13}, "rms_radius_Å": 2.1, "without_that_electron_it_is_a": "doublet"}, "notes": ["ReI5⁺ has 1 new I–I contact at a bonding distance (3.03 Å).", "A spectrum is unlikely to show the adiabatic value, since that form is so unlike the neutral, and a barrier may lie between them."]}, "attachment": {"vertical_electron_affinity": {"eV": {"ωB97M-V": 3.46, "PBE0-D3(BJ)": 3.14, "r²SCAN-D4": 2.96, "B2GP-PLYP-D3(BJ)": 2.88, "CCSD(T)": 3.16}, "agreement": "They agree on its sign, and span 0.58 eV (17% of ωB97M-V's).", "of_which_eV": {"spin–orbit": -0.07}}, "adiabatic_electron_affinity": {"eV": {"ωB97M-V": 4.09, "PBE0-D3(BJ)": 3.71, "r²SCAN-D4": 3.56, "B2GP-PLYP-D3(BJ)": 3.46, "CCSD(T)": 3.82}, "agreement": "They agree on its sign, and span 0.63 eV (15% of ωB97M-V's).", "of_which_eV": {"zero-point": 0.01, "spin–orbit": -0.15}}, "anion's_vertical_detachment_energy": {"eV": {"ωB97M-V": 4.33, "PBE0-D3(BJ)": 3.91, "r²SCAN-D4": 3.69, "B2GP-PLYP-D3(BJ)": 3.72, "CCSD(T)": 3.93}, "agreement": "They agree on its sign, and span 0.64 eV (15% of ωB97M-V's).", "of_which_eV": {"spin–orbit": -0.34}}, "the_ion's_relaxation_from_the_neutral's_structure_in_ωB97M-V_eV": -0.7, "the_extra_electron's_orbital_in_the_relaxed_anion_in_ωB97M-V": {"percent_on": {"I 5p": 52, "Re 5d": 46}, "rms_radius_Å": 2.3, "without_that_electron_it_is_a": "triplet"}}, "breaking": {"a_threshold_is": "The least energy that an electron has to bring, for two parts at rest in their lowest forms. An ion can appear later than that, since no barrier or rate of breaking is calculated, and attachment happens only at the molecule's resonances, which aren't calculated either. A negative threshold means that the step gives out energy. To break a bond into neutrals or an ion pair, an electron usually has to excite the molecule first, which can take several eV more than the energy given. Only the breaks that are listed were calculated, and another, such as one within a ligand or the loss of H2 or HX, may need less.", "breaks": [{"parts": [{"species": "ReI4", "name": "rhenium tetraiodide", "spins": {"ReI4": "quartet", "ReI4⁺": "triplet", "ReI4⁻": "quintet"}, "in_ωB97M-V_eV": {"adiabatic ionisation energy": 7.63, "adiabatic electron affinity": 3.67}}, {"species": "I", "name": "iodine atom", "spins": {"I": "doublet", "I⁺": "triplet", "I⁻": "singlet"}, "in_ωB97M-V_eV": {"adiabatic ionisation energy": 10.32, "adiabatic electron affinity": 2.92}}], "thresholds": [{"bond dissociation energy at 0 K": "ReI5 → ReI4 + I", "eV": {"ωB97M-V": 1.2, "PBE0-D3(BJ)": 1.55, "r²SCAN-D4": 1.54, "B2GP-PLYP-D3(BJ)": 1.86, "CCSD(T)": 1.34}, "agreement": "They agree on its sign, and span 0.66 eV (55% of ωB97M-V's).", "of_which_eV": {"zero-point": -0.03, "spin–orbit": -0.16}}, {"dissociative ionisation": "e⁻ + ReI5 → ReI4⁺ + I + 2 e⁻", "eV": {"ωB97M-V": 8.83, "PBE0-D3(BJ)": 8.87, "r²SCAN-D4": 8.65, "B2GP-PLYP-D3(BJ)": 8.87, "CCSD(T)": 8.68}, "agreement": "They agree on its sign, and span 0.22 eV (2% of ωB97M-V's).", "of_which_eV": {"zero-point": -0.02, "spin–orbit": -0.15}, "dissociation_energy_of_ReI5⁺_into_these_in_ωB97M-V_eV": 0.52}, {"dissociative ionisation": "e⁻ + ReI5 → ReI4 + I⁺ + 2 e⁻", "eV": {"ωB97M-V": 11.53, "PBE0-D3(BJ)": 11.91, "r²SCAN-D4": 11.92, "B2GP-PLYP-D3(BJ)": 12.13, "CCSD(T)": 11.59}, "agreement": "They agree on its sign, and span 0.60 eV (5% of ωB97M-V's).", "of_which_eV": {"zero-point": -0.03, "spin–orbit": -0.37}, "dissociation_energy_of_ReI5⁺_into_these_in_ωB97M-V_eV": 3.21}, {"dissociative attachment": "e⁻ + ReI5 → ReI4⁻ + I", "eV": {"ωB97M-V": -2.47, "PBE0-D3(BJ)": -1.79, "r²SCAN-D4": -1.59, "B2GP-PLYP-D3(BJ)": -1.25, "CCSD(T)": -2.09}, "agreement": "They agree on its sign, and span 1.22 eV (49% of ωB97M-V's).", "of_which_eV": {"zero-point": -0.03, "spin–orbit": -0.08}, "dissociation_energy_of_ReI5⁻_into_these_in_ωB97M-V_eV": 1.62}, {"dissociative attachment": "e⁻ + ReI5 → ReI4 + I⁻", "eV": {"ωB97M-V": -1.72, "PBE0-D3(BJ)": -1.42, "r²SCAN-D4": -1.46, "B2GP-PLYP-D3(BJ)": -1.05, "CCSD(T)": -1.6}, "agreement": "They agree on its sign, and span 0.67 eV (39% of ωB97M-V's).", "of_which_eV": {"zero-point": -0.03, "spin–orbit": 0.14}, "dissociation_energy_of_ReI5⁻_into_these_in_ωB97M-V_eV": 2.37}, {"ion pair": "e⁻ + ReI5 → ReI4⁺ + I⁻ + e⁻", "eV": {"ωB97M-V": 5.91, "PBE0-D3(BJ)": 5.9, "r²SCAN-D4": 5.65, "B2GP-PLYP-D3(BJ)": 5.95, "CCSD(T)": 5.75}, "agreement": "They agree on its sign, and span 0.30 eV (5% of ωB97M-V's).", "of_which_eV": {"zero-point": -0.02, "spin–orbit": 0.16}}]}], "notes": ["In ωB97M-V the lowest dissociative ionisation here is e⁻ + ReI5 → ReI4⁺ + I + 2 e⁻, at 8.83 eV. It's the lowest in the other methods too.", "In ωB97M-V the lowest dissociative attachment here is e⁻ + ReI5 → ReI4⁻ + I, at -2.47 eV. It's the lowest in the other methods too."]}, "structures": [{"species": "ReI5", "spin": "triplet", "⟨S²⟩_in_ωB97M-V": 2.03, "spins_relaxed": ["singlet", "triplet"], "electronic_energies_of_other_low_spins_over_this_one_eV": {"singlet": {"ωB97M-V": 0.31, "PBE0-D3(BJ)": 0.28, "r²SCAN-D4": 0.27, "B2GP-PLYP-D3(BJ)": 0.2, "note": "This is a mixture of spins (⟨S²⟩ is 1.01 in ωB97M-V), so the pure singlet's gap may differ much. It's probably about twice as large."}}, "in_ωB97X-D3(BJ)": {"parts": [{"part": "Re", "count": 1, "Hirshfeld_charge_e": 0.17, "Hirshfeld_spin": 1.5}, {"part": "I", "count": 2, "distances_Å": {"Re–I": 2.601}, "Hirshfeld_charge_e": -0.12, "Hirshfeld_spin": 0.22}, {"part": "I", "count": 3, "distances_Å": {"Re–I": 2.528}, "Hirshfeld_charge_e": 0.02, "Hirshfeld_spin": 0.02}], "angles_degrees": {"I–Re–I": [90, 120, 180]}, "zero_point_energy_eV": 0.097, "harmonic_wavenumbers_cm⁻¹": "36 37 78 79 84 84 86 156 199 220 251 251", "atoms_Å": "Re 0.000 0.000 0.000; I -0.140 -1.370 -2.207; I -2.045 -1.202 0.875; I 2.305 -0.940 0.439; I -0.264 2.144 -1.313; I 0.140 1.370 2.207"}}, {"species": "ReI5⁺", "spin": "quartet", "⟨S²⟩_in_ωB97M-V": 3.78, "spins_relaxed": ["doublet", "quartet"], "electronic_energies_of_other_low_spins_over_this_one_eV": {"doublet": {"ωB97M-V": 0.04, "PBE0-D3(BJ)": 0.0, "r²SCAN-D4": -0.03, "B2GP-PLYP-D3(BJ)": 0.01, "note": "This is a mixture of spins (⟨S²⟩ is 1.68 in ωB97M-V), so the pure doublet's gap may differ much."}}, "starts_relaxed": {"by the learned potential": 38, "by DFT": 15}, "in_ωB97X-D3(BJ)": {"parts": [{"part": "Re", "count": 1, "Hirshfeld_charge_e": 0.17, "Hirshfeld_spin": 1.4}, {"part": "I", "count": 2, "distances_Å": {"Re–I": 2.484}, "Hirshfeld_charge_e": 0.17, "Hirshfeld_spin": 0.12}, {"part": "I", "count": 1, "distances_Å": {"Re–I": 2.714}, "Hirshfeld_charge_e": 0.15, "Hirshfeld_spin": 0.61}, {"part": "I", "count": 1, "distances_Å": {"Re–I": 2.523}, "Hirshfeld_charge_e": 0.09, "Hirshfeld_spin": 0.31}, {"part": "I", "count": 1, "distances_Å": {"Re–I": 2.558}, "Hirshfeld_charge_e": 0.25, "Hirshfeld_spin": 0.44}], "angles_degrees": {"I–Re–I": [70, 92, 98, 112, 122, 162]}, "zero_point_energy_eV": 0.1, "harmonic_wavenumbers_cm⁻¹": "30 49 66 73 76 76 124 153 204 235 265 266", "atoms_Å": "Re 0.000 0.000 0.000; I 0.164 -1.279 -2.123; I -2.515 -0.918 0.447; I 2.448 0.536 0.286; I -0.835 2.312 -0.357; I -0.111 -1.152 2.282"}}, {"species": "ReI5⁻", "spin": "quartet", "⟨S²⟩_in_ωB97M-V": 3.79, "spins_relaxed": ["doublet", "quartet"], "starts_relaxed": {"by the learned potential": 38, "by DFT": 14}, "in_ωB97X-D3(BJ)": {"parts": [{"part": "Re", "count": 1, "Hirshfeld_charge_e": 0.15, "Hirshfeld_spin": 2.28}, {"part": "I", "count": 4, "distances_Å": {"Re–I": 2.634}, "Hirshfeld_charge_e": -0.25, "Hirshfeld_spin": 0.14}, {"part": "I", "count": 1, "distances_Å": {"Re–I": 2.548}, "Hirshfeld_charge_e": -0.14, "Hirshfeld_spin": 0.17}], "angles_degrees": {"I–Re–I": [89, 99, 163]}, "zero_point_energy_eV": 0.088, "harmonic_wavenumbers_cm⁻¹": "25 46 47 74 80 80 88 146 174 213 213 226", "atoms_Å": "Re 0.000 0.000 0.000; I 0.058 -1.156 -2.366; I -1.826 -1.413 1.079; I 2.090 -1.448 0.691; I -1.519 1.890 -1.030; I 0.513 1.599 2.030"}}], "notes_on_the_results": {"doubts": ["ωB97M-V is 0.40 eV from CCSD(T) for the anion's vertical detachment energy (and over 0.35 eV for 1 threshold), so the main value is unsure.", "CCSD(T) is unsure, since its triples move it by 0.75 eV for e⁻ + ReI5 → ReI4⁻ + I.", "The spin–orbit shift, which is only rough for a transition metal's ions, is 0.37 eV for e⁻ + ReI5 → ReI4 + I⁺ + 2 e⁻ (and over 0.3 eV for the vertical ionisation energy and the anion's vertical detachment energy).", "The methods disagree on the spin of ReI5⁺: the doublet is lower in r²SCAN-D4, by up to 0.03 eV. The relaxed ReI5⁺ is taken as the quartet in every method.", "In ωB97M-V, ReI5⁺ at the neutral's structure is a mixture of spins (⟨S²⟩ is 1.54, against 0.75 for a pure doublet), and no energy is corrected for that.", "In the reference determinant of B2GP-PLYP-D3(BJ), ReI5 at the anion's structure is a mixture of spins (⟨S²⟩ is 2.28, against 2.00 for a pure triplet), which makes B2GP-PLYP-D3(BJ) less sure."]}, "run_times": ["ωB97X-D3(BJ) relaxations of a neutral species, with its vibrations, and its single points in four functionals and with spin–orbit coupling, and its ions at that structure, its Hartree–Fock orbitals and its dipole in small fields, in PySCF, 2 runs (5 to 6 atoms): 2,010 to 3,486 s each on 16 vCPUs (AMD EPYC).", "CCSD(T) in a quadruple-zeta basis, in PySCF, 6 runs (6 atoms): 6,644 to 13,747 s each on 32 vCPUs (AMD EPYC, Intel Xeon).", "search over the ions' shapes, conformers and spins, with the learned potential OrbMol-v2, 2 runs (5 to 6 atoms): 27 s each on 4 vCPUs (AMD EPYC).", "ωB97X-D3(BJ) relaxations of a cation, with its vibrations, and its single points in four functionals and with spin–orbit coupling, in PySCF, 2 runs (5 to 6 atoms): 1,221 to 4,879 s each on 16 vCPUs (AMD EPYC).", "ωB97X-D3(BJ) relaxations of an anion, with its vibrations, and its single points in four functionals and with spin–orbit coupling, in PySCF, 2 runs (5 to 6 atoms): 2,813 to 9,309 s each on 16 vCPUs (AMD EPYC, Intel Xeon).", "CCSD(T) in a quadruple-zeta basis, in PySCF, 6 runs (5 atoms): 3,302 to 6,111 s each on 16 vCPUs (AMD EPYC, Intel Xeon).", "ωB97X-D3(BJ) relaxations of a neutral species, with its vibrations, and its single points in four functionals and with spin–orbit coupling, and its ions at that structure, its Hartree–Fock orbitals and its dipole in small fields, in PySCF (1 atoms): 43 s on 4 vCPUs (AMD EPYC).", "CCSD(T) in a quadruple-zeta basis, in PySCF, 3 runs (1 atoms): 11 to 45 s each on 4 vCPUs (AMD EPYC).", "ωB97X-D3(BJ) relaxations of a cation, with its vibrations, and its single points in four functionals and with spin–orbit coupling, in PySCF (1 atoms): 61 s on 4 vCPUs (AMD EPYC).", "ωB97X-D3(BJ) relaxations of an anion, with its vibrations, and its single points in four functionals and with spin–orbit coupling, in PySCF (1 atoms): 39 s on 4 vCPUs (AMD EPYC)."]}